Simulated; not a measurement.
{"formula": "CaAg2Au2", "space_group": "I4/mmm", "property": "relaxed structure and formation energy", "method": {"name": "r²SCAN", "program": "dft", "known_error": "On alloys and other crystals with few anions or none in our tests, it missed measured formation enthalpies by 0.05 eV per atom and volumes by 1.5% on average. Its competing phases and elements may have used any of our builds. Put on one zero, their energies agreed within 0.13 meV per atom in nine of ten, but about one magnetic run in fifty ended in another state."}, "notes": ["A learned potential took the relaxation's first steps, and DFT finished it. No distortion of lower symmetry was looked for, except any that an order of spins or orbitals brings, so the crystal may be unstable against one.", "The values with spin–orbit coupling rest on a further run, with no atom moved. All the others leave it out.", "The hull is built from a list of measured and predicted phases of these elements, in the same method. Most of those were relaxed by a learned potential and then loosely by DFT, which in a few left the potential's cell as it was.", "In our tests the cohesive energies of 22 transition metals missed by 0.4 eV per atom on average, and a compound carries its elements' errors in proportion.", "The states at the Fermi level are averaged over about 0.1 eV.", "The formation energy is relative to fcc Ca, fcc Ag and fcc Au.", "Our list of phases has no other structure of this formula, so none was compared."], "structure": {"cell": {"a": 3.985, "c": 13.405}, "sites": [["Ca", "2a", 0, 0, 0], ["Ag", "4d", 0, 0.5, 0.25], ["Au", "4e", 0, 0, 0.3994]], "relaxed_in": "r²SCAN", "before_relaxation": {"source": "a calculated one from the Alexandria database", "space_group": "I4/mmm", "cell": {"a": 4.024, "c": 13.55}, "sites": [["Ca", "2a", 0, 0, 0], ["Ag", "4d", 0, 0.5, 0.25], ["Au", "4e", 0, 0, 0.3998]]}}, "values": {"formation_energy_eV_per_atom": -0.402, "energy_above_hull_meV_per_atom": 56, "cohesive_energy_eV_per_atom": 3.34, "band_gap_eV": 0.0, "states_at_fermi_level_per_eV_per_atom": 0.35, "unenhanced_sommerfeld_coefficient_mJ_per_K2_per_mol_of_atoms": 0.82, "density_g_per_cm3": 10.14, "volume_Å3_per_atom": 21.29, "magnetic_order": "none", "formation_energy_with_spin_orbit_eV_per_atom": -0.402, "band_gap_with_spin_orbit_eV": 0.0, "states_at_fermi_level_with_spin_orbit_per_eV_per_atom": 0.35, "dimensions_of_bonding": 3, "is_polar": false, "nearest_neighbours_Å": {"Au–Au": 2.7, "Ag–Ag": 2.82, "Ca–Au": 3.12}, "neighbours": {"Ca": "8 Au at 3.12 Å [distorted cube]", "Ag": "4 Ag at 2.82 Å and 4 Au at 2.82 Å", "Au": "1 Au at 2.70 Å, 4 Ag at 2.82 Å and 4 Ca at 3.12 Å"}, "shortest_distances_of_other_pairs_Å": {"Ca–Ag": 3.9, "Ca–Ca": 3.98}, "lowest_mixture_of_other_formulas": [{"formula": "CaAu2", "space_group": "Imma", "share_of_atoms": 0.6, "formation_energy_eV_per_atom": -0.763, "structure_is_from": "the Materials Project"}, {"formula": "Ag", "share_of_atoms": 0.4}], "energy_above_that_mixture_meV_per_atom": 56}, "notes_on_the_results": {"notes": ["No lower state came from starting with parallel spins."]}, "run_times": {"relaxation_and_ground_state": ["The learned potential PET-MAD, first guess at the structure, which DFT may not use (5 atoms): 13 s on 4 vCPUs (AMD EPYC).", "r²SCAN single point, 5 runs (5 atoms): from 8 s (400 k-points, light settings) to 10 s (800 k-points) on 4 vCPUs (AMD EPYC), summing to 47 s.", "r²SCAN relaxation, 2 runs (5 atoms, 5 steps): 16 s (400 k-points) and 18 s (800 k-points) on 4 vCPUs (AMD EPYC).", "r²SCAN single point with band energies (5 atoms, 400 k-points, bands at 184 k-points): 16 s on 4 vCPUs (AMD EPYC).", "r²SCAN single point with density of states (5 atoms, 243 k-points, 1,944-point k-mesh for the density of states): 19 s on 4 vCPUs (AMD EPYC).", "r²SCAN+SOC single point with density of states (5 atoms, 243 k-points, 1,944-point k-mesh for the density of states): 14 s on 16 vCPUs (AMD EPYC).", "Together these used 12 vCPU-minutes."]}}